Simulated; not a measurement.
{"formula": "Ag2ZnSiTe4", "space_group": "I-42m", "property": "large polarons", "method": {"name": "r²SCAN+rVV10, by Fröhlich's model and Feynman's solution of it, from the band masses, the Born charges and the vibrations at Γ, with the response to a field in r²SCAN", "program": "dft", "known_error": "In our tests on six simple semiconductors and halides, the electrons' coupling lay within 20% of the value that follows from measurements in five (listed by Devreese, arXiv:cond-mat/0004497) and was half of it in CuCl (whose measured phonon we took from memory), and holes, edges of d or f bands and compounds of Pb, Bi or Po weren't tested."}, "notes": ["Spin–orbit coupling is left out. Where an edge is made of the levels of Te, other than s levels, it can change that carrier's mass severalfold, and the other values change with the mass.", "Masses are in electron masses, at the polar phonons' energy from each band edge, and α is the Fröhlich coupling. The model leaves out short-range forces, which can trap a carrier whatever its α.", "Here k is in the reciprocal vectors of the cell that is given.", "The remaining notes are on the crystal's structure and ground state.", "The ground state's two gaps alone don't show whether spin–orbit coupling has inverted the bands.", "r²SCAN+rVV10 puts Cu's and Ag's filled d levels too high, so such a compound's gap is typically 0.6 to 1.1 eV too narrow, and can close.", "With spin–orbit coupling a gap in r²SCAN+rVV10 is usually too narrow, unless the bands are inverted, so it needn't be nearer the real one than the gap without."], "caution": "Some of these results are doubtful; see the notes after them.", "values": {"electron_frohlich_coupling": 0.145, "electron_polaron_binding_meV": 3.2, "electron_polaron_mass_m_e": 0.095, "hole_frohlich_coupling": 0.307, "hole_polaron_binding_meV": 6.9, "hole_polaron_mass_m_e": 0.45, "mean_longitudinal_polar_phonon_meV": 22}, "structure": {"cell": {"a": 6.047, "c": 12.875}, "sites": [["Ag", "4d", 0, 0.5, 0.25], ["Zn", "2a", 0, 0, 0], ["Si", "2b", 0, 0, 0.5], ["Te", "8i", 0.2402, 0.2402, 0.3837]], "relaxed_in": "r²SCAN+rVV10", "starting_structure": "a guess, made by putting other elements into a structure that a learned potential had relaxed, and scaling its cell"}, "ground_state": {"method": "r²SCAN+rVV10", "program": "dft", "energy_above_hull_meV_per_atom": 34, "magnetic_order": "none"}, "notes_on_the_results": {"notes": ["ε∞ is 9.73 and ε₀ is 11.9, and 1/ε∞ − 1/ε₀, as a mean over directions, is 0.0188. The longitudinal polar modes that screen most lie between 16 and 41 meV.", "Electrons, at Γ: the conductivity mass is 0.093, and α uses ⟨√m⟩² = 0.094. Summed over the polar modes, α is 0.14, and with a mean phonon of 22 meV the length √(ħ/2mω) is 42.7 Å. The polaron is bound by 3.2 meV, and its mass is 0.095. Another valley at the zone-boundary point k = (0.5, 0.5, 0), 0.12 eV further from the gap, is left out.", "Holes, at Γ: the conductivity mass is 0.42, and α uses ⟨√m⟩² = 0.40, over 2 bands. Summed over the polar modes, α is 0.31, and with a mean phonon of 22 meV the length √(ħ/2mω) is 20.7 Å. The polaron is bound by 6.9 meV, and its mass is 0.45. By direction and band, the masses run from about 0.075 to 3.8 or more, so one mass stands for them only roughly. Another valley at the zone-boundary point k = (0.5, 0.5, 0), 0.13 eV further from the gap, is left out.", "With so narrow a calculated gap, ε∞ and a light band's mass can be far off, and the polarons' values with them.", "Spin–orbit coupling may invert the bands, and these values, which leave it out, could then be far off."]}, "run_times": {"this_property": ["r²SCAN+rVV10 finite-difference Γ-point phonons with their ground state (8 atoms, 144 k-points): 58 s on 16 vCPUs (AMD EPYC).", "r²SCAN DFPT permittivity and Born charges with their ground state (8 atoms, 144 k-points, further k-points of its own for the field's response): 52 s on 16 vCPUs (AMD EPYC).", "r²SCAN+rVV10 single point with band energies, 4 runs (8 atoms, 5×5×5 k-mesh): from 8 s (bands at 4 k-points) to 26 s (bands at 49 k-points) on 4 vCPUs (AMD EPYC), summing to 58 s.", "Together these used 33 vCPU-minutes."]}}